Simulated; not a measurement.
{"formula": "Sr2LaPt4Sn3", "space_group": "P-4m2", "property": "relaxed structure and formation energy", "method": {"name": "r²SCAN", "program": "our DFT code", "known_error": "On alloys and other crystals with few anions or none in our tests, it missed measured formation enthalpies by 0.05 eV per atom and volumes by 1.5% on average. Its competing phases and elements may have used any of our builds. Put on one zero, their energies agreed within 0.13 meV per atom in nine of ten, but about one magnetic run in fifty ended in another state."}, "notes": ["A learned potential took the relaxation's first steps, and DFT finished it. No distortion of lower symmetry was looked for, except any that an order of spins or orbitals brings, so the crystal may be unstable against one.", "The values with spin–orbit coupling rest on a further run, with no atom moved. All the others leave it out. In our tests on six compounds, our DFT code and VASP differed by 0.01 eV per atom on average in the coupling's effect on the formation energy.", "The hull is built from a list of measured and predicted phases of these elements, in the same method. Most of those were relaxed by a learned potential and then loosely by DFT, which in a few left the potential's cell as it was.", "In our tests the cohesive energies of 22 transition metals missed by 0.4 eV per atom on average, and a compound carries its elements' errors in proportion.", "The states at the Fermi level are averaged over about 0.1 eV.", "A label such as Pt1 counts that element's sites, in the structure's order.", "Our list of phases has no other structure of this formula, so none was compared.", "r²SCAN puts grey tin, the reference for Sn, about 0.1 eV per atom too far below white tin, the metal (against the real difference in Mehl et al., arXiv:2010.07168). So a metal's formation energy can be about 0.1 eV too high for each Sn atom, as our fit to measured intermetallics also finds, with a wide scatter. That changes its energy above the hull only where elemental Sn is a competing phase."], "values": {"formation_energy_eV_per_atom": -0.912, "energy_above_hull_meV_per_atom": 75, "cohesive_energy_eV_per_atom": 4.91, "band_gap_eV": 0.0, "states_at_fermi_level_per_eV_per_atom": 0.45, "unenhanced_sommerfeld_coefficient_mJ_per_K2_per_mol_of_atoms": 1.05, "density_g_per_cm3": 9.71, "volume_Å3_per_atom": 24.82, "magnetic_order": "none", "formation_energy_with_spin_orbit_eV_per_atom": -0.878, "band_gap_with_spin_orbit_eV": 0.0, "states_at_fermi_level_with_spin_orbit_per_eV_per_atom": 0.45, "dimensions_of_bonding": 3, "is_polar": false, "nearest_neighbours_Å": {"Pt–Sn": 2.62, "La–Pt": 2.86, "Sr–Pt": 3.4}, "neighbours": {"Sr": "8 Pt (4 at 3.40 and 4 at 3.67 Å), 7 Sn (4 at 3.55, 1 at 3.70 and 2 at 3.88 Å) and 2 La at 3.88 Å", "La": "4 Pt at 2.86 Å, 4 Sn at 3.36 Å and 4 Sr at 3.88 Å [distorted cuboctahedron]", "Pt1 and Pt2": "4 Sn at 2.70 Å, 4 Pt at 3.36 Å and 4 Sr at 3.40 Å", "Pt3": "3 Sn (1 at 2.62 and 2 at 2.86 Å), 2 La at 2.86 Å and 4 Sr at 3.67 Å", "Sn1": "4 Pt at 2.86 Å, 4 La at 3.36 Å and 4 Sr at 3.88 Å [distorted cuboctahedron]", "Sn2": "5 Pt (1 at 2.62 and 4 at 2.70 Å) and 5 Sr (4 at 3.55 and 1 at 3.70 Å)"}, "lowest_mixture_of_other_formulas": [{"formula": "SrPtSn", "space_group": "Pnma", "share_of_atoms": 0.469, "formation_energy_eV_per_atom": -0.934, "structure_is_from": "the Materials Project"}, {"formula": "SrPt2Sn2", "space_group": "P2_1/m", "share_of_atoms": 0.219, "formation_energy_eV_per_atom": -0.862, "structure_is_from": "OQMD"}, {"formula": "LaPtSn", "space_group": "P-62m", "share_of_atoms": 0.169, "formation_energy_eV_per_atom": -1.159, "structure_is_from": "the Materials Project"}, {"formula": "La7Pt16", "space_group": "I-42m", "share_of_atoms": 0.144, "formation_energy_eV_per_atom": -1.148, "structure_is_by_analogy": true}], "energy_above_that_mixture_meV_per_atom": 75}, "structure": {"cell": {"a": 4.752, "c": 10.988}, "sites": [["Sr", "2g", 0, 0.5, 0.2792], ["La", "1a", 0, 0, 0], ["Pt", "1c", 0.5, 0.5, 0.5], ["Pt", "1d", 0, 0, 0.5], ["Pt", "2g", 0, 0.5, 0.8544], ["Sn", "1b", 0.5, 0.5, 0], ["Sn", "2g", 0, 0.5, 0.6158]], "relaxed_in": "r²SCAN", "before_relaxation": {"source": "a calculated one from the Alexandria database", "space_group": "P-4m2", "cell": {"a": 4.77, "c": 11.107}, "sites": [["Sr", "2g", 0, 0.5, 0.279], ["La", "1a", 0, 0, 0], ["Pt", "1c", 0.5, 0.5, 0.5], ["Pt", "1d", 0, 0, 0.5], ["Pt", "2g", 0, 0.5, 0.8544], ["Sn", "1b", 0.5, 0.5, 0], ["Sn", "2g", 0, 0.5, 0.6165]]}}, "notes_on_the_results": {"notes": ["The formation energy is relative to fcc Sr (ferromagnetic in r²SCAN, unlike the real metal; the moments lower that metal by about 8 meV per Sr atom), double hcp La, fcc Pt and grey Sn.", "No lower state came from starting with parallel spins."]}, "run_times": {"relaxation_and_ground_state": ["The learned potential PET-MAD, first guess at the structure, which DFT may not use (10 atoms): 13 s on 4 vCPUs (AMD EPYC).", "Our DFT code, r²SCAN single point, 5 runs (10 atoms): from 16 s (128 k-points, light settings) to 35 s (384 k-points) on 4 vCPUs (AMD EPYC), summing to 1.9 min.", "Our DFT code, r²SCAN relaxation (10 atoms, 192 k-points, 6 steps): 16 s on 16 vCPUs (AMD EPYC).", "Our DFT code, r²SCAN single point with band energies (10 atoms, 192 k-points, bands at 101 k-points): 15 s on 16 vCPUs (AMD EPYC).", "Our DFT code, r²SCAN single point with density of states (10 atoms, 72 k-points, 576-point k-mesh for the density of states): 24 s on 4 vCPUs (AMD EPYC).", "Our DFT code, r²SCAN+SOC single point with density of states (10 atoms, 72 k-points, 576-point k-mesh for the density of states): 29 s on 16 vCPUs (AMD EPYC).", "Together these used 26 vCPU-minutes."]}}